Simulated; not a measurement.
{"guest": "W", "face": "MnP-type RhSi(011)", "about": "W in place of Si, from the face inwards. That bears on whether it gathers at the face of a growing film of RhSi, or is buried in it. The face was cut from the crystal with a = 5.57, b = 3.11, c = 6.39 Å, with Si outermost.", "method": "Plane-wave PAW DFT in VASP 6.6.1, with its usual datasets at 450 eV. rev-vdW-DF2 made the structures, from the proposals of the learned potential PET-MAD. RPBE, BEEF-vdW and r²SCAN+rVV10 are single points on those, with all lengths scaled to each one's own lattice. The face is an ideal one, in a small cell with no other defect, and energies are electronic unless they say otherwise. The slab is Rh32Si32, 9.8 Å thick with its lowest 20 atoms held, in a cell of 0.79 nm² by 23.6 Å. Its k-mesh is 3×3 for structures and 4×4 shifted for energies, which are extrapolated from a Gaussian smearing of 0.2 eV, and have a dipole correction. The slab's runs have no spin, and each state was tested for a magnet from one start in rev-vdW-DF2. Against rev-vdW-DF2's, lengths are +0.8% in RPBE, +0.5% in BEEF-vdW, -0.5% in r²SCAN+rVV10. The guest is counted from solid W, and the atom that it replaces from solid Si, which needn't be in equilibrium with this compound.", "search": "One Si atom was replaced in each of 4 of its planes. At each site, PET-MAD relaxed 32 starts up to 1.5 Å off the site, and DFT the lowest one or two that stayed within 2.4 Å of it and left the other atoms on theirs. Any structure in which whole planes of the film had slid was set aside, even if lower, since these values are for the unfaulted film. The guest may be lower between the atoms, on top of the face, or where a neighbour has filled the site, none of which is sought here, and nor is any barrier.", "known_errors": ["Our check against measurements, mostly quoted ones, had only lone atoms in pure metals, with no halogen and only two on a lattice site. It added the interstitials' zero-point energies. For the deepest H's energy against the enthalpy of solution in the bulk, in 14 cases (H), rev-vdW-DF2 was off by a mean 0.11 eV (24% of their mean size), and by 21% in the changes between them, which met our mark. The first figure is 42% in RPBE, 52% in BEEF-vdW and 23% in r²SCAN+rVV10. For the face's state against the deepest, beside the enthalpy of segregation, in 15 cases (C, S, Si and H), rev-vdW-DF2 was off by a mean 0.29 eV (23% of their mean size), and by 56% in the changes between them, which missed our mark. The first figure is 25% in RPBE, 25% in BEEF-vdW and 30% in r²SCAN+rVV10. Those on a lattice site were off by 0.70 eV (50%) and 0.75 eV (79%), against measurements that we had marked beforehand as weak.", "In random samples, the differences between a case's states and tops moved by a mean 0.01 eV (1% of their mean size) and at most 0.10 eV, in 174 cases, with two more k-points each way in rev-vdW-DF2. Lone atoms' formation energies then moved by a mean 0.01 eV (1% of their mean size) and at most 0.14 eV, in 171 cases. The Bader charges' grid wasn't tested.", "Our DFT code, a second code with its own datasets, differed on the energies between states and tops by a mean 0.02 eV (1% of their mean size) and at most 0.14 eV, in 122 cases, and in r²SCAN+rVV10 by a mean 0.02 eV (1% of their mean size) and at most 0.15 eV, in 122 cases. It didn't repeat the formation energies.", "On lattice sites, a larger slab moved those differences in rev-vdW-DF2 by a mean 0.11 eV (13% of their mean size) and at most 0.53 eV, in 18 cases, and the formation energies by a mean 0.09 eV (5% of their mean size) and at most 0.59 eV, in 20 cases.", "Between the atoms, a larger slab moved those differences in rev-vdW-DF2 by a mean 0.08 eV (4% of their mean size) and at most 0.37 eV, in 9 cases, and the formation energies by a mean 0.05 eV (4% of their mean size) and at most 0.20 eV, in 9 cases.", "With three times the starts, on the same potential, 1 of 119 states and 1 of 15 tops were new or over 0.05 eV lower."], "sites": [{"site_under_the_outermost_atoms_Å": 0.0, "the_guest_lies": "in the site", "formation_energy_eV": {"rev-vdW-DF2": 3.67, "RPBE": 3.65, "BEEF-vdW": 3.68, "r²SCAN+rVV10": 3.99, "range": "0.34 eV, 9% of their mean size", "signs": "agree"}, "energy_over_that_at_4.2_Å_eV": {"rev-vdW-DF2": 0.34, "RPBE": 0.36, "BEEF-vdW": 0.2, "r²SCAN+rVV10": 0.35, "range": "0.16 eV, 51% of their mean size", "signs": "agree"}, "in_rev-vdW-DF2": {"move_off_the_site_Å": 0.45, "height_over_the_clean_face's_outermost_atoms_Å": 0.43, "nearest_neighbours_Å": {"Rh": [2.47, 2.48, 2.51, 2.53], "Si": [2.69]}, "bader_charge_e": 0.69, "largest_move_of_a_film_atom_Å": 0.13, "it_and_its_neighbours_Å": "W 0.00 0.00 0.43; Rh -2.20 0.56 -0.55; Rh 1.08 -1.88 -0.76; Rh -0.05 2.24 -0.70; Rh 2.26 0.58 -0.54; Si -1.25 -1.54 -1.39"}}, {"site_under_the_outermost_atoms_Å": 1.4, "the_guest_lies": "in the site", "formation_energy_eV": {"rev-vdW-DF2": 3.14, "RPBE": 3.14, "BEEF-vdW": 3.27, "r²SCAN+rVV10": 3.45, "range": "0.31 eV, 10% of their mean size", "signs": "agree"}, "energy_over_that_at_4.2_Å_eV": {"rev-vdW-DF2": -0.19, "RPBE": -0.16, "BEEF-vdW": -0.21, "r²SCAN+rVV10": -0.18, "range": "0.05 eV, 27% of their mean size", "signs": "agree"}, "in_rev-vdW-DF2": {"move_off_the_site_Å": 0.4, "height_over_the_clean_face's_outermost_atoms_Å": -1.44, "nearest_neighbours_Å": {"Rh": [2.45, 2.46, 2.47, 2.54, 2.55, 2.64], "Si": [2.68, 2.91]}, "bader_charge_e": 0.99, "largest_move_of_a_film_atom_Å": 0.5, "it_and_its_neighbours_Å": "W 0.00 0.00 -1.44; Rh 2.17 -0.41 -0.36; Rh 0.75 0.65 -3.69; Rh -1.10 1.99 -0.48; Rh -0.04 -2.28 -0.31; Rh -2.39 -0.53 -0.72; Rh -1.37 -1.23 -3.33; Si 1.17 1.68 0.31; Si -0.16 2.69 -2.53"}}, {"site_under_the_outermost_atoms_Å": 2.6, "the_guest_lies": "in the site", "formation_energy_eV": {"rev-vdW-DF2": 2.8, "RPBE": 2.73, "BEEF-vdW": 2.86, "r²SCAN+rVV10": 3.02, "range": "0.29 eV, 10% of their mean size", "signs": "agree"}, "energy_over_that_at_4.2_Å_eV": {"rev-vdW-DF2": -0.53, "RPBE": -0.56, "BEEF-vdW": -0.62, "r²SCAN+rVV10": -0.62, "range": "0.09 eV, 15% of their mean size", "signs": "agree"}, "in_rev-vdW-DF2": {"move_off_the_site_Å": 0.27, "height_over_the_clean_face's_outermost_atoms_Å": -2.29, "nearest_neighbours_Å": {"Rh": [2.38, 2.47, 2.51, 2.56, 2.57, 2.62], "Si": [2.81, 2.89]}, "bader_charge_e": 1.09, "largest_move_of_a_film_atom_Å": 0.46, "it_and_its_neighbours_Å": "W 0.00 0.00 -2.29; Rh 0.38 0.95 -0.14; Rh -0.99 1.99 -3.37; Rh 2.18 -0.56 -3.41; Rh -0.87 -1.57 -0.47; Rh 0.08 -2.40 -3.22; Rh -2.23 -0.54 -3.55; Si 1.30 1.54 -4.26; Si 2.64 0.53 -1.24"}}, {"site_under_the_outermost_atoms_Å": 4.2, "the_guest_lies": "in the site", "formation_energy_eV": {"rev-vdW-DF2": 3.33, "RPBE": 3.3, "BEEF-vdW": 3.48, "r²SCAN+rVV10": 3.63, "range": "0.33 eV, 10% of their mean size", "signs": "agree"}, "in_rev-vdW-DF2": {"move_off_the_site_Å": 0.46, "height_over_the_clean_face's_outermost_atoms_Å": -4.21, "nearest_neighbours_Å": {"Rh": [2.41, 2.44, 2.48, 2.57, 2.6, 2.63], "Si": [2.78, 2.89]}, "bader_charge_e": 1.04, "largest_move_of_a_film_atom_Å": 0.53, "it_and_its_neighbours_Å": "W 0.00 0.00 -4.21; Rh -0.41 -0.88 -6.42; Rh 1.01 -1.98 -3.19; Rh -2.18 0.57 -3.19; Rh -0.10 2.43 -3.39; Rh 2.25 0.56 -3.03; Rh 0.89 1.61 -6.08; Si -1.32 -1.52 -2.30; Si -2.64 -0.49 -5.28"}}], "doubts": ["Some of these results are doubtful; see the notes after them."], "notes_on_the_results": {"doubts": ["The state at 0.0 Å is 0.02 eV lower with spin in rev-vdW-DF2, with a moment of 0.6 μB. Every method's energy includes that gain, and the structure wasn't relaxed with it.", "The state at 1.4 Å has a whole plane of the film shifted sideways by 0.3 Å, so its energy may depend on the slab's size.", "The state at 2.6 Å has a whole plane of the film shifted sideways by 0.3 Å, so its energy may depend on the slab's size.", "The state at 4.2 Å has a whole plane of the film shifted sideways by 0.4 Å, so its energy may depend on the slab's size."]}, "run_times": ["rev-vdW-DF2 single points on a crystal at several volumes in VASP, 3 runs (1 to 8 atoms): 395 to 872 s each on 16 vCPUs (AMD EPYC).", "RPBE single points on a crystal at several volumes in VASP, 3 runs (1 to 8 atoms): 21 to 295 s each on 16 vCPUs (AMD EPYC).", "BEEF-vdW single points on a crystal at several volumes in VASP, 3 runs (1 to 8 atoms): 228 to 846 s each on 16 vCPUs (AMD EPYC, Intel Xeon).", "r²SCAN+rVV10 single points on a crystal at several volumes in VASP, 3 runs (1 to 8 atoms): 94 to 819 s each on 16 vCPUs (AMD EPYC).", "a search with the learned potential PET-MAD, 5 runs (64 atoms): 43 to 72 s each on 16 vCPUs (AMD EPYC).", "rev-vdW-DF2 relaxation of a slab in VASP, with the learned potential PET-MAD choosing the steps, 6 runs (64 atoms): 756 to 1,257 s each on 16 vCPUs (AMD EPYC, Intel Xeon).", "rev-vdW-DF2 single point on a slab in VASP, with Bader's charges by critic2, 5 runs (64 atoms): 630 to 1,056 s each on 16 vCPUs (AMD EPYC, Intel Xeon).", "RPBE, BEEF-vdW and r²SCAN+rVV10 single points on a slab in VASP, 5 runs (64 atoms): 2,163 to 4,115 s each on 16 vCPUs (AMD EPYC, Intel Xeon).", "rev-vdW-DF2 test for spin in VASP, 5 runs (64 atoms): 1,634 to 5,035 s each on 16 vCPUs (AMD EPYC, Intel Xeon)."]}